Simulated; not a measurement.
{"series": "Selective deposition: HfCl₄ [hafnium tetrachloride], with no inhibitor, on two surfaces. The first is bare Cu(111), and the second is each member in turn", "what_changes": "the second surface", "about": "These values are gathered from the members' own records, and the series may have further members that aren't given here. A pair of members is compared in the methods that have both. The methods disagree on it if two put it in opposite orders, each by more than any stated margin, and it's otherwise too close to tell if one is within that margin. Signs are counted likewise. A percentage is null where the mean size is within the margin. Agreement between methods doesn't show that they're right.", "quantities": [{"quantity": "the precursor's binding energy on the first clean surface less that on the second, in eV, which is negative where the first binds it more strongly", "methods_and_checks": ["Plane-wave PAW DFT, on periodic slabs. Learned potentials quenched any glass and proposed the poses and paths, and r²SCAN+rVV10 refined the lowest, so it gives the structures, bond lengths and charges. The other functionals' energies are single points on those structures, with hybrids only where the slab has a gap. A lower pose or path may exist, and only a few sorts of first reaction were searched. This method's transition states missed our check against measurements: r²SCAN+rVV10 put 18 of 19, mostly of small molecules on silicon and metals, lower against the gas than experiments do, and was off by 0.38 eV on average (76% of their mean size, or 3.7 decades in a rate at 250 °C), and rev-vdW-DF2 by 0.30 eV (59%). A second check judged r²SCAN+rVV10's mean errors by pass marks that we fixed beforehand. Its measurements are mostly of small molecules, and its desorptions mostly of weakly bound ones, near 200 K. The 55 free-energy barriers to desorption from metals were 22% off, mostly too high, which passes, but is no better than guessing one value for all (rev-vdW-DF2 was 30% off, mostly too low, and misses). Without Au and Ag r²SCAN+rVV10's error is 32%, which would miss. The 31 on bare oxides and graphite were 18% off, which passes (rev-vdW-DF2 was 29% off, and misses). The 20 prefactors of desorption were 1.5 decades off, mostly too high, which only just passes, but is no better than guessing one value for all. The 16 free-energy barriers to a first reaction on metals were 26% off, mostly too low, which misses (rev-vdW-DF2 was 26% off, mostly too low, and misses). The 14 free-energy barriers to a layer's decomposition on metals were 51% off, mostly too high, which misses, and is no better than guessing one value for all (rev-vdW-DF2 was 50% off, and misses). The worst was four times too high, in a perfect layer that left its fragments no free site, and 3 more layers gave no value. The 10 chances that a precursor reacts at a collision were 4.2 decades off, too high in 8, which misses, and is no better than guessing one value for all (rev-vdW-DF2 was 4.0 decades off, too high in 8, and misses). About half of those references are our estimates from the dose that saturates a face, whereas the calculation is for its best site. The 12 chances that H₂ or CH₄ reacts at a collision with a metal were 1.6 decades off, too high in 12, which passes (rev-vdW-DF2 was 1.0 decades off, too high in 10, and passes). The 43 full layers' densities were 27% off, which misses. On metals the outcome was right for 42 of 43 molecules that react on heating, and 18 of 27 that leave whole, which misses. Another 5 of its slowest cases hadn't ended. No rate was checked for a precursor of Mo, Ru or Hf, on a native oxide, or for any precursor on a layer. These are calculated steps on ideal slabs, and no forecast of whether or where a film grows, even where the methods agree. A rule that we built on such steps called 22 of 50 published cases of selective deposition rightly (44%), where always saying “no selectivity” gets 25."], "members": [{"member": "4H-SiC(0001), with one H on each top Si atom", "r²SCAN+rVV10": -0.92, "rev-vdW-DF2": -0.41, "optB88-vdW": -0.34}, {"member": "4H-SiC(0001), with one OH on each top Si atom", "r²SCAN+rVV10": -0.11, "rev-vdW-DF2": 0.11, "optB88-vdW": 0.28}, {"member": "AlN(0001), with NH₂ on three in four of the top Al atoms and NH₃ on the rest", "r²SCAN+rVV10": 0.46, "rev-vdW-DF2": 0.62, "optB88-vdW": 0.76}, {"member": "aminated monoclinic HfO₂(001), with 3.8 bridging NH₂ and 3.8 bridging OH per nm²", "r²SCAN+rVV10": 1.16, "rev-vdW-DF2": 1.23, "optB88-vdW": 1.38}, {"member": "amorphous Al₂O₃ with 7.2 F per nm²", "note": "Its binding on fluorinated Al₂O₃ has these doubts. The face has rearranged under the bound molecule, in that 1 of its Al–O bonds parted. The binding includes that, and no barrier to it was searched for.", "r²SCAN+rVV10": 0.35, "rev-vdW-DF2": 0.41, "optB88-vdW": 0.63}, {"member": "amorphous Al₂O₃ with 7.2 OH per nm²", "note": "Its binding on Al₂O₃ has these doubts. One of the face's protons moved to, or well towards, another atom under the bound molecule. The binding includes that, and no barrier to it was searched for.", "r²SCAN+rVV10": 1.37, "rev-vdW-DF2": 1.43, "optB88-vdW": 1.59}, {"member": "amorphous HfO₂ with 6.7 F per nm²", "note": "Its binding on fluorinated HfO₂ has these doubts. The face has rearranged under the bound molecule, in that 1 of its Hf–F bonds parted. The binding includes that, and no barrier to it was searched for.", "r²SCAN+rVV10": 1.07, "rev-vdW-DF2": 1.03, "optB88-vdW": 1.23}, {"member": "amorphous HfO₂ with 6.7 OH per nm²", "r²SCAN+rVV10": 1.61, "rev-vdW-DF2": 1.64, "optB88-vdW": 1.81}, {"member": "amorphous InGaZnO₄ with 6.9 OH per nm²", "note": "Its binding on InGaZnO₄ has these doubts. The face has rearranged under the bound molecule, in that 3 of its Zn–O and 1 of its O–H bonds parted. The binding includes that, and no barrier to it was searched for. The bound molecule has a bond far longer than in the gas (Hf–Cl, by 23%), so it's only loosely called whole.", "r²SCAN+rVV10": 2.1, "rev-vdW-DF2": 2.09, "optB88-vdW": 2.3}, {"member": "amorphous SiO₂ with 4.1 F per nm²", "r²SCAN+rVV10": -0.62, "rev-vdW-DF2": -0.27, "optB88-vdW": -0.07}, {"member": "amorphous SiO₂ with 4.1 OH per nm²", "r²SCAN+rVV10": 0.09, "rev-vdW-DF2": 0.31, "optB88-vdW": 0.5}, {"member": "amorphous SiO₂ with 4.1 Si–CH₃ per nm²", "r²SCAN+rVV10": -0.3, "rev-vdW-DF2": 0.04, "optB88-vdW": 0.21}, {"member": "amorphous Si₂N₂O with 1.7 NH₂, 3.4 OH and 3.4 NH per nm²", "note": "Its binding on Si₂N₂O has these doubts. One of the face's protons moved to, or well towards, another atom under the bound molecule. The binding includes that, and no barrier to it was searched for.", "r²SCAN+rVV10": 0.64, "rev-vdW-DF2": 0.95, "optB88-vdW": 1.09}, {"member": "amorphous Si₃N₄ with 4.3 F and 4.3 NH per nm²", "r²SCAN+rVV10": -0.26, "rev-vdW-DF2": 0.08, "optB88-vdW": 0.2}, {"member": "amorphous Ta₂O₅ with 4.7 OH per nm²", "r²SCAN+rVV10": 0.97, "rev-vdW-DF2": 1.12, "optB88-vdW": 1.32}, {"member": "amorphous TiO₂ with 4.1 OH per nm²", "r²SCAN+rVV10": 0.88, "rev-vdW-DF2": 1.02, "optB88-vdW": 1.18}, {"member": "bare amorphous Al₂O₃", "r²SCAN+rVV10": 1.84, "rev-vdW-DF2": 2.0, "optB88-vdW": 2.1}, {"member": "bare amorphous HfO₂", "note": "Its binding on bare HfO₂ has these doubts. The bound molecule has a bond far longer than in the gas (Hf–Cl, by 22%), so it's only loosely called whole.", "r²SCAN+rVV10": 2.47, "rev-vdW-DF2": 2.46, "optB88-vdW": 2.63}, {"member": "chlorinated monoclinic HfO₂(-111), with 2.3 terminal Cl and 6.9 bridging Cl per nm²", "r²SCAN+rVV10": -0.69, "rev-vdW-DF2": -0.28, "optB88-vdW": -0.17}, {"member": "dried amorphous SiO₂, with strained, exposed Si and 1.4 free OH per nm²", "r²SCAN+rVV10": -0.01, "rev-vdW-DF2": 0.28, "optB88-vdW": 0.47}, {"member": "hydroxylated hexagonal La₂O₃(0001), with 10.0 OH per nm²", "note": "Its binding on La₂O₃ has these doubts. The face has rearranged under the bound molecule, in that 1 of its La–O and 1 of its O–H bonds parted. The binding includes that, and no barrier to it was searched for.", "r²SCAN+rVV10": 2.69, "rev-vdW-DF2": 2.72, "optB88-vdW": 2.86}, {"member": "hydroxylated monoclinic HfO₂(-111), with 2.3 terminal OH and 2.3 bridging OH per nm²", "r²SCAN+rVV10": 1.8, "rev-vdW-DF2": 1.76, "optB88-vdW": 1.89}, {"member": "hydroxylated monoclinic ZrO₂(-111), with 4.5 bridging OH per nm²", "note": "Its binding on ZrO₂ has these doubts. The face has rearranged under the bound molecule, in that 1 of its Zr–O bonds parted. The binding includes that, and no barrier to it was searched for.", "r²SCAN+rVV10": 2.23, "rev-vdW-DF2": 2.22, "optB88-vdW": 2.36}, {"member": "hydroxylated rutile SnO₂(110), with 4.7 terminal OH and 4.7 bridging OH per nm²", "r²SCAN+rVV10": 0.67, "rev-vdW-DF2": 0.7, "optB88-vdW": 0.88}, {"member": "hydroxylated wurtzite ZnO(0001), with 5.6 bridging OH per nm²", "note": "Its binding on ZnO has these doubts. The face has rearranged under the bound molecule, in that 7 of its Zn–O and 1 of its O–H bonds parted. The binding includes that, and no barrier to it was searched for.", "r²SCAN+rVV10": 2.59, "rev-vdW-DF2": 2.63, "optB88-vdW": 2.76}, {"member": "methylated amorphous SiO₂ (a model of SiOCH), with 2.8 Si–CH₃ and 1.4 OH per nm²", "r²SCAN+rVV10": -0.25, "rev-vdW-DF2": 0.08, "optB88-vdW": 0.24}, {"member": "α-cristobalite SiO₂(101) with 4.9 Cl per nm²", "r²SCAN+rVV10": -0.87, "rev-vdW-DF2": -0.43, "optB88-vdW": -0.3}, {"member": "α-cristobalite SiO₂(101) with 4.9 NH₂ per nm²", "r²SCAN+rVV10": 0.49, "rev-vdW-DF2": 0.71, "optB88-vdW": 0.89}, {"member": "α-cristobalite SiO₂(101) with 4.9 OCH₃ per nm²", "r²SCAN+rVV10": -0.17, "rev-vdW-DF2": 0.02, "optB88-vdW": 0.26}, {"member": "α-cristobalite SiO₂(101) with 4.9 Si–H per nm²", "r²SCAN+rVV10": -0.85, "rev-vdW-DF2": -0.39, "optB88-vdW": -0.27}, {"member": "α-cristobalite SiO₂(101) with 4.9 single silanols per nm²", "r²SCAN+rVV10": -0.05, "rev-vdW-DF2": 0.2, "optB88-vdW": 0.35}, {"member": "β-Si₃N₄(0001) with 6.0 Cl and 6.0 NH per nm²", "r²SCAN+rVV10": -0.91, "rev-vdW-DF2": -0.43, "optB88-vdW": -0.34}, {"member": "β-Si₃N₄(0001) with 6.0 OH and 6.0 NH per nm²", "note": "Its binding on hydroxylated Si₃N₄ has these doubts. One of the face's protons moved to, or well towards, another atom under the bound molecule. The binding includes that, and no barrier to it was searched for.", "r²SCAN+rVV10": 0.28, "rev-vdW-DF2": 0.53, "optB88-vdW": 0.73}, {"member": "β-Si₃N₄(0001) with 6.0 Si–H and 6.0 NH per nm²", "r²SCAN+rVV10": -0.58, "rev-vdW-DF2": -0.16, "optB88-vdW": -0.05}]}]}